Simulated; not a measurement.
{"formula": "SrGa2Si2O8", "space_group": "C2/c", "property": "point defect", "of": {"defect": "Si vacancy", "site_is_one_of": [["Si", "8f", 0.0792, 0.1396, 0.508], ["Si", "8f", 0.1444, 0.4215, 0.9021]]}, "method": {"name": "r²SCAN supercell at one k-point, searched from several starting structures in PBEsol, corrected for its size, and set against HSE06's band edges", "program": "VASP 6.6.1, with our DFT code for the band edges and the permittivity, and pydefect 0.10.1 for the correction"}, "notes": ["Charges from +4 to −4 were calculated, in a supercell of 104 atoms whose images lie 11.8 Å apart. There, at one mean-value k-point, away from Γ, VASP relaxed 68 defect structures with PBEsol, and then, with r²SCAN, the best at each charge that the defect held. A relaxation stops, often at its first step in the second functional, once it is predicted to gain under 4 meV more in the first or 8 meV in the second, and that gain is counted. One that runs out of steps may have up to 50 meV left. The size correction (after Kumagai and Oba) uses a static permittivity of 5.7 to 10.9 by axis.", "Only the nearest neighbours are listed, so longer bonds may be left out.", "The remaining notes are on the crystal's structure and ground state.", "A real form can lie above another if it is made at high pressure or temperature. DFT can also misrank two forms, as r²SCAN puts rutile above anatase, and hcp Co above bcc.", "The gap in r²SCAN is typically 20 to 30% too narrow, by our tests."], "caution": "The crystal's structure or ground state is in some doubt; see the notes after the results.", "structure": {"cell": {"a": 13.253, "b": 13.169, "c": 8.504, "beta": 99.93}, "sites": [["Sr", "8f", 0.1842, 0.2463, 0.1993], ["Ga", "8f", 0.0799, 0.3735, 0.5242], ["Ga", "8f", 0.1301, 0.0713, 0.8804], ["Si", "8f", 0.0792, 0.1396, 0.508], ["Si", "8f", 0.1444, 0.4215, 0.9021], ["O", "8f", 0.0439, 0.1339, 0.9973], ["O", "8f", 0.059, 0.3743, 0.9977], ["O", "8f", 0.1076, 0.2503, 0.4405], ["O", "8f", 0.1189, 0.0647, 0.3795], ["O", "8f", 0.1356, 0.4568, 0.392], ["O", "8f", 0.1414, 0.1267, 0.6884], ["O", "8f", 0.1474, 0.3712, 0.729], ["O", "8f", 0.2503, 0.3751, 0.0061]], "relaxed_in": "r²SCAN", "starting_structure": "a measured one from the Crystallography Open Database"}, "values": {"stable_charges": null, "transition_levels": null, "formation_energy_with_fermi_level_at_valence_band_top_eV": null, "formation_energy_with_fermi_level_in_mid_gap_eV": null}, "ground_state": {"method": "r²SCAN", "program": "our DFT code", "energy_above_hull_meV_per_atom": 19, "magnetic_order": "none"}, "notes_on_the_results": {"notes": ["The band edges are HSE06's, by our DFT code, 5.9 eV apart. Aligned by the mean electrostatic potential, HSE06's valence-band top lies 0.83 eV below r²SCAN's, and its conduction-band bottom 0.37 eV above r²SCAN's, whose gap is 4.66 eV with the supercell's settings. Unless it is said below, a deep level stays put while those edges move, so its depth changes by that edge's shift.", "The defect's levels aren't settled, since at a charge of +2 a run didn't finish or didn't settle, and at a charge of +4, +3, −3 and −4 the whole cell rearranged. Started from the same rearrangement, the perfect supercell gains nothing that matters in PBEsol, so the rearrangement is the defect's own, and reaches too far for this cell.", "The study goes on without counting those runs of the defect, so none of the numbers below is settled. That leaves no calculated state at a charge of +4, −3 and −4, though one there may be stable. It may lie far lower, so any formation energy below may be far too high, and any charge beyond those that were calculated is a guess. As the Fermi level rises through the gap, the defect's charge goes from +3 to +1, then 0, then −2. (+3/+1) lies 0.69 eV above the valence-band top and 5.17 eV below the conduction-band bottom. It takes more than one electron at once (negative U), and there the charge +2 lies 0.19 eV higher. (+1/0) lies 1.92 eV above the valence-band top and 3.95 eV below the conduction-band bottom. (0/−2) lies 3.13 eV above the valence-band top and 2.73 eV below the conduction-band bottom. It takes more than one electron at once (negative U), and there the charge −1 lies 0.23 eV higher.", "At a charge of −2, one Sr atom nearby moves 1.9 Å towards the site, and then has 7 O at 2.40 to 2.79 Å, and two O have formed a bond of 1.48 Å. At a charge of 0, one O atom nearby moves 1.6 Å, and then has 2 O at 1.46 Å, while 2 other O atoms move 0.9 to 1.6 Å. At a charge of +1, with one unpaired electron and 85% of the atoms' spin on three O, one O atom nearby moves 1.6 Å, and then has 2 Ga at 1.85 Å, while one other O atom moves 1.5 Å, and 3 atoms have between them formed 2 O–O bonds of 1.37 to 1.42 Å. At a charge of +3, with one unpaired electron and 85% of the atoms' spin on two O, one O atom nearby moves 1.7 Å, into the empty site, and then has 1 O at 1.30 Å, while one other O atom moves 1.1 Å, and 4 atoms have between them formed 2 O–O bonds of 1.27 to 1.30 Å.", "Formation energy, not settled: 5.70 eV with the Fermi level in mid-gap (2.40 eV at the valence-band top and 0.23 eV at the conduction-band bottom), under the conditions of growth that favour the defect most, with a chemical potential, counted from the element at 0 K, of −6.95 eV for Si, in equilibrium with O₂ gas at 1000 K and 1 bar, solid Ga₂O₃ from the Materials Project and solid SrSiO₃ from the Materials Project. Under the conditions that favour it least, it costs 4.78 eV more.", "At a charge of −1 the defect can capture an electron from the conduction-band bottom, which frees 2.96 eV. Its luminescence isn't settled, since its levels aren't, so these numbers are only for information. The atoms then rearrange, by 25.1 amu^½ Å in mass-weighted distance, and give 2.94 eV to phonons, so the emission peaks at 0.03 eV. Of that relaxation, 0.64 eV is the correction for the cell's size, mostly for the ions' polarisation beyond it. The motion and its forces are only those within the cell. An atom moves by 1.5 Å or more, so that distance is too long if a like site lies nearer. By the forces that set off that motion, the phonons' mean energy is 56 meV, and so the Huang–Rhys factor is 52. That makes the band 0.95 eV wide at half its height in the cold, and 1.07 eV at 300 K. The two states' parabolas cross 0.00 eV up, which is the classical barrier to capture without light. Any error in HSE06's gap passes into these energies. This capture is at the level (−1/−2), 2.90 eV above the valence-band top and 2.96 eV below the conduction-band bottom. That isn't among the levels above, since the state at a charge of −1 misses being stable by 0.23 eV where it comes nearest. In that state, with one unpaired electron and 93% of the atoms' spin on two O, one O atom nearby moves 2.0 Å, into the empty site, and then has 1 O at 1.39 Å, while 2 other O atoms move 1.0 to 1.6 Å.", "At a charge of +4, +3, +2, +1, 0, −2, −3 and −4 at least one starting structure didn't settle, or rearranged the whole cell, and is left out. It didn't settle on every site, so a lower one may have been missed. At a charge of −2 or above, the vacancy's holes can bond the anions around it in many ways. So further starting structures brought those anions together, or moved one towards the empty site. The most promising new structures, if any, were also relaxed in r²SCAN, and count where it finds them clearly lower. A still lower one isn't ruled out.", "These further numbers aren't settled. States at a charge of +4, +3, −3 and −4 aren't counted, since the whole cell rearranged. If they are counted, then by r²SCAN's own states, at +4, +3, +2, +1, 0, −1, −2, −3 and −4, (+3/+1) lies 0.98 eV above the valence-band top, (−2/−3) lies 2.12 eV below the conduction-band bottom, (−3/−4) lies 2.00 eV below the conduction-band bottom and the uncounted state at a charge of +4 misses being stable by 0.62 eV.", "The remaining notes are on the crystal's structure and ground state.", "The crystal lies 19 meV per atom above another structure of this formula, one from the Materials Project in space group P2_1/c."], "on_the_method": {"known_error": "This sort of defect wasn't checked systematically, but donors' levels deeper than 0.1 eV were 0.4 eV from measured ones on average, and anion vacancies' 0.6 eV; formation energies were 0.5 eV off for Schottky and Frenkel pairs, nearly all in halides, and a like calculation of neutral oxygen vacancies was 0.8 eV off."}}, "run_times": {"this_property": ["Our DFT code, r²SCAN single point (52 atoms, 18 k-points): 10 s on 16 vCPUs (AMD EPYC).", "Our DFT code, HSE06 single point (52 atoms, 8 k-points): 2.1 min on 32 vCPUs (AMD EPYC).", "Our DFT code, r²SCAN single point with band energies (52 atoms, 36 k-points, bands at 4 k-points): 16 s on 16 vCPUs (AMD EPYC).", "Our DFT code, r²SCAN DFPT Γ-point phonons, permittivity and Born charges with their ground state (52 atoms, 18 k-points, further k-points of its own for the field's response): 3.8 min on 16 vCPUs (AMD EPYC).", "pydefect, finite-size charge corrections, 66 runs: 2 to 3 s each on 4 vCPUs, summing to 2.5 min.", "Its runs, timed or not, include those on the perfect crystal, and any on an element, but not those behind its hull of competing phases."]}}